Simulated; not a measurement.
{"formula": "Ca2Mg3Zn", "space_group": "P6_3/mmc", "property": "optical response and colour of a metal", "method": {"name": "r²SCAN", "program": "dft", "known_error": "In our tests on 21 metals, its reflectance near 633 nm missed the measured one by 4 percentage points in the median, but by 19 to 28 in copper, TiN and AuAl₂, and in an earlier test by 38 in VN."}, "notes": ["The spectrum is that of independent particles, without local fields or spin–orbit coupling. The free electrons' damping isn't calculated, but taken as 0.1 eV. The transitions between bands are smeared by 0.1 eV, and their lifetimes, which would smooth peaks and dips, are left out.", "A reflectance is a flat surface's at normal incidence, and the colour is that of its mirror reflection in daylight. They and ε are means over polarisations. The film is free-standing and has that mean ε, and the sunlight is AM1.5G. The sphere is far smaller than the wavelength, and a value for a range is a mean over photon energy.", "The lowest plasmon is taken as the first energy at which ε₁ rises through zero with an ε₂ under 2, or under 5 if that zero is sharp. The strongest peak of energy loss can lie far higher. Over 8 eV ε₁ often grazes zero, so the plasmon can be many eV wide, and another zero could have counted. Its energy hasn't been tested against measurement."], "values": {"unscreened_plasma_energy_of_free_electrons_eV": 4.06, "least_unscreened_plasma_energy_over_polarisations_eV": 3.84, "polarisation_of_plasmon_and_onset": "along c", "lowest_plasmon_eV": 10.53, "interband_onset_eV": null, "reflectance_percent": {"450 nm": 72, "550 nm": 75, "633 nm": 79, "650 nm": 79}, "permittivity_at_633_nm": {"ε1": -17, "ε2": 10}, "interband_ε2": {"0.5 eV": 73, "0.75 eV": 65, "1 eV": 49, "1.25 eV": 32, "1.5 eV": 24, "2 eV": 9.3, "3 eV": 4.7, "5 eV": 2.7}, "plasmonic_quality_−ε1/ε2_at_633_nm": 1.6, "colour_CIELAB": {"L*": 90, "a*": 0, "b*": 3, "C*": 3}, "sunlight_absorbed_by_an_opaque_piece_percent": 24, "daylight_through_a_10_nm_film_percent": 36, "width_of_hyperbolic_range_eV": 0.0, "absorption_of_a_small_sphere_in_water_um2_per_um3": {"400 to 700 nm": 25, "700 to 1350 nm": 3.1}, "mean_interband_ε2_from_800_to_2500_nm": 47}, "structure": {"cell": {"a": 6.098, "c": 9.574}, "sites": [["Ca", "4f", "1/3", "2/3", 0.0584], ["Mg", "6h", 0.8365, 0.673, 0.25], ["Zn", "2a", 0, 0, 0]], "relaxed_in": "r²SCAN", "starting_structure": "a calculated one from the Alexandria database"}, "ground_state": {"method": "r²SCAN", "program": "dft", "energy_above_hull_meV_per_atom": 19, "magnetic_order": "none"}, "notes_on_the_results": {"notes": ["The free electrons' plasma energy is 4.06 eV (3.8 across c and 4.5 along c). The plasmon is given for light polarised along c, where the crystal conducts best. With the transitions between bands, the lowest plasmon lies at 10.53 eV, where that polarisation's ε₁ rises through zero and ε₂, with the free electrons' part, is 0.16.", "For light polarised along c, the ε₂ of the transitions between bands is already over 1 at 0.3 eV, the lowest energy that is looked at, so no onset is given. A clear window, in which it stays under 1 just above the plasmon, is looked for only where the plasmon lies under 5 eV.", "At 633 nm, depending on the polarisation, it reflects 77% across c and 83% along c, a contrast of 6 points.", "The absorption of a small sphere of it in water has no strong, clear peak between 0.5 and 5 eV, but rises to 173 μm² per μm³ by 5 eV. The sphere's plasmon needs ε₁ near −3.5 and a small ε₂."]}, "run_times": {"this_property": ["r²SCAN single point with independent-particle optics (12 atoms, 245 k-points, 169 bands, k·p interpolation between the k-points): 97 s on 4 vCPUs (AMD EPYC)."]}}